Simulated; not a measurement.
{"formula": "Zr5Bi3", "space_group": "P6_3/mcm", "property": "a calculation that gave no result", "of": {"calculation": "magnetocrystalline anisotropy", "settings": {"functional": "r2SCAN", "self-consistent": false}}, "method": {"name": "magnetocrystalline anisotropy, for the crystal as relaxed in r²SCAN", "program": "dft"}, "caution": "The crystal's structure or ground state is in some doubt; see the notes after the results.", "structure": {"cell": {"a": 8.69, "c": 5.858}, "sites": [["Zr", "4d", "1/3", "2/3", 0], ["Zr", "6g", 0.255, 0, 0.25], ["Bi", "6g", 0.6146, 0, 0.25]], "relaxed_in": "r²SCAN", "starting_structure": "a calculated one from the Materials Project"}, "ground_state": {"method": "r²SCAN", "program": "dft", "energy_above_hull_meV_per_atom": 39, "magnetic_order": "ferromagnetic", "kind_of_order_is_decided_in_this_method": false}, "notes_on_the_results": {"notes": ["The anisotropy is not settled, since the spins' response to spin–orbit coupling could not be solved.", "The remaining notes are on the crystal's structure and ground state.", "Another structure of this formula, one built by analogy with a form of Zr₅Sb₃, in space group Pnma, lies 34 meV per atom below the crystal.", "The magnetic order is undecided, since the lowest states are too close to rank with confidence. DFT often gives a metal weak moments that the real one lacks, so this one's may not be real."]}, "run_times": {"this_calculation": ["r²SCAN single point with force-theorem magnetic anisotropy, stopped by an error (16 atoms, 175 k-points, spin-polarised): 98 s on 16 vCPUs (Intel Xeon)."]}}